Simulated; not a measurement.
{"material": "amorphous AlTaO₄ on monolayer WS₂", "family": "amorphous insulators on monolayer channels", "design": {"channel": "WS2", "host": "Ta", "guest": "Al", "share": 0.5, "nitrogen": 0}, "what": "one periodic stack of amorphous AlTaO₄ and monolayer WS₂, with two interfaces", "formula": "Al20Ta20W12H8O84S24", "method": "A stack is periodic, with one perfect trigonal prismatic sheet of 12 formula units between the two faces of a film of the insulator. The film was melted and quenched alone by the learned potential PET-MAD, with every mass set to 25 u, and four hydrogens on each face, which extra anions balance (two H₂O in an oxide). Restraints kept it within 21 Å, the anions apart, and each hydrogen on an anion near its face. That potential, with D3's dispersion, laid the sheet on the film and set the stack's height. Then r²SCAN+rVV10 relaxed its atoms for up to about eight steps at Γ, and r²SCAN at one other k-point lined up the sheet and the film's middle by the potentials at their atoms. The insulator's edges are medians over 6 cells of the glass alone, which PET-MAD quenched and r²SCAN relaxed. They are from PBE0 with 1/ε∞ of exact exchange, in one snapshot of PET-MAD's zero-point and 300 K vibrations. The sheet is cut from the 2H crystal, as r²SCAN+rVV10 relaxes that. Its edges are the free sheet's in HSE06, each moved as spin–orbit coupling moves r²SCAN's. The code is our DFT code, but for the crystal, the spin–orbit shifts and the glass's ε∞, which are VASP's.", "check_against_measurements": {"summary": "This method failed its check, against 20 barriers for holes by photoemission on MoS₂ and WS₂ of one or more layers. A change of insulator was 1.31 eV off (root mean square), where 0.5 was allowed and predicting no change gives 1.28. The values were 1.0 eV off, and the worst, one each of TiO₂ and ZnO, 2.5 eV. Three changes of channel on silica were 0.95 eV off, against 0.57. Six conduction edges by internal photoemission were from 0.4 eV too low to 1.4 eV too high. These figures are from before hydrogen was tethered to the anions in the melt. The channel's gap, which the barrier for electrons subtracts, is unchecked, as are the density, the permittivity and the bonds.", "properties": {}}, "caveats": ["The barriers rest on the dipoles of the film's faces, which the potential and the assumed amount of hydrogen set, and the standard errors leave that out. The potential feels no long-range field, and nothing keeps a film unpolarised. So a stack's barriers are for the film's middle, between faces whose own can differ by 2 eV. An insulator that is grown on a sheet may meet it quite differently, and its screening of the sheet's gap isn't included.", "A stack has a gap if r²SCAN gives it over 0.3 eV at its one k-point. The others are averaged in, and the mean is unsound if they are the majority.", "By our own rule, a cell is partly crystallised if its cations' strongest Bragg peak is over half a perfect crystal's. Glassy ones have 0.15 to 0.4 of it, and some lie between.", "The hybrid's gaps of these glasses can miss those of real films by about 2 eV either way. Silica's is 9.9 eV against a measured 8.9 (Afanas'ev and Stesmans, 2000).", "The quick quench leaves defects in some films, such as molecules of water, or silicon with under four anions."], "against_photoemission": "This very pair wasn't compared. In the check's Al₂O₃ on monolayer WS₂, the barrier for holes is 0.32 eV above one group's measured value. This design may miss by another amount.", "this_stack": {"electron_barrier_ev": 1.206, "hole_barrier_ev": 3.066, "r2scan_gap_at_one_k_point_ev": 2.426}, "mean_of_all_stacks": {"electron_barrier_ev": 1.162, "hole_barrier_ev": 3.11, "percent_with_a_gap": 100.0}, "partly_crystallised": false, "strongest_bragg_peak_of_the_cations": 0.226, "closest_pair_across_without_hydrogen": {"atoms": "S–O", "angstrom": 2.89}, "hydrogens_on_no_anion": 0, "oxygens_with_two_or_more_hydrogens": 2, "quench_ps": 13.8, "structure_from_learned_potential": {"lattice_angstrom": [[10.97, 0.0, 0.0], [-5.485, 9.5, 0.0], [0.0, 0.0, 26.8]], "sites_fractional": [["W", 0.1642, 0.6861, 0.0671], ["S", 0.8309, 0.3529, 0.0088], ["S", 0.8302, 0.3528, 0.1256], ["W", 0.3316, 0.0191, 0.0672], ["S", 0.9969, 0.6854, 0.0088], ["S", 0.9969, 0.6856, 0.1254], ["W", 0.1652, 0.186, 0.0671], ["S", 0.8313, 0.8518, 0.0089], ["S", 0.8301, 0.8521, 0.1247], ["W", 0.3303, 0.5185, 0.0664], ["S", 0.9979, 0.1884, 0.0098], ["S", 0.9972, 0.186, 0.125], ["W", 0.4975, 0.8522, 0.0664], ["S", 0.1634, 0.5196, 0.0088], ["S", 0.1648, 0.5198, 0.1252], ["W", 0.4982, 0.3522, 0.0673], ["S", 0.1651, 0.0193, 0.0091], ["S", 0.1643, 0.0194, 0.1254], ["W", 0.6632, 0.6843, 0.0666], ["S", 0.332, 0.3518, 0.009], ["S", 0.331, 0.3533, 0.1252], ["W", 0.8301, 0.019, 0.0667], ["S", 0.4976, 0.6851, 0.008], ["S", 0.4958, 0.6846, 0.124], ["W", 0.664, 0.1856, 0.067], ["S", 0.3308, 0.8524, 0.0085], ["S", 0.3318, 0.8522, 0.1251], ["W", 0.8301, 0.5187, 0.0672], ["S", 0.4977, 0.1856, 0.0087], ["S", 0.4981, 0.1858, 0.1256], ["W", 0.9984, 0.8524, 0.0671], ["S", 0.6643, 0.5185, 0.0084], ["S", 0.6644, 0.5199, 0.1255], ["W", 0.9971, 0.3541, 0.0674], ["S", 0.6646, 0.0191, 0.0083], ["S", 0.6639, 0.0183, 0.125], ["O", 0.3435, 0.5521, 0.5253], ["O", 0.5731, 0.0038, 0.6082], ["O", 0.0048, 0.9011, 0.817], ["O", 0.2603, 0.8928, 0.6064], ["O", 0.1698, 0.4081, 0.4485], ["O", 0.8341, 0.934, 0.5244], ["Ta", 0.3817, 0.3316, 0.3055], ["Ta", 0.1102, 0.5258, 0.6704], ["Al", 0.2041, 0.5467, 0.4942], ["Ta", 0.4234, 0.5829, 0.7447], ["Ta", 0.4566, 0.053, 0.2978], ["O", 0.505, 0.455, 0.6108], ["O", 0.7258, 0.1723, 0.6817], ["Al", 0.6792, 0.9255, 0.5627], ["O", 0.2031, 0.282, 0.2875], ["O", 0.9972, 0.0434, 0.9182], ["Ta", 0.9403, 0.5883, 0.3852], ["O", 0.9774, 0.0201, 0.3167], ["O", 0.7652, 0.2739, 0.7862], ["O", 0.7331, 0.3941, 0.5167], ["O", 0.4201, 0.9887, 0.5223], ["Ta", 0.5103, 0.6693, 0.393], ["O", 0.3109, 0.886, 0.3187], ["Al", 0.4223, 0.0385, 0.5884], ["Ta", 0.7785, 0.7081, 0.7154], ["Ta", 0.8755, 0.8864, 0.8764], ["O", 0.4786, 0.6193, 0.6701], ["Ta", 0.8853, 0.8543, 0.3538], ["Al", 0.7875, 0.1643, 0.6202], ["O", 0.3865, 0.4708, 0.3594], ["O", 0.1304, 0.6424, 0.3725], ["O", 0.5839, 0.741, 0.568], ["O", 0.4553, 0.5196, 0.4457], ["Ta", 0.0259, 0.7371, 0.8087], ["O", 0.942, 0.1767, 0.7399], ["O", 0.3437, 0.2155, 0.4563], ["Al", 0.782, 0.5693, 0.4948], ["O", 0.2161, 0.7024, 0.4791], ["O", 0.5019, 0.2133, 0.5566], ["Al", 0.5461, 0.0386, 0.674], ["O", 0.1901, 0.3687, 0.9147], ["O", 0.8323, 0.5059, 0.3331], ["O", 0.0349, 0.6034, 0.6165], ["O", 0.8918, 0.9047, 0.7293], ["O", 0.866, 0.0186, 0.8327], ["O", 0.854, 0.9247, 0.4119], ["O", 0.7148, 0.4078, 0.6137], ["O", 0.3822, 0.2455, 0.3687], ["Al", 0.7721, 0.9526, 0.4649], ["O", 0.9349, 0.7325, 0.8807], ["O", 0.6272, 0.6893, 0.7535], ["O", 0.6813, 0.6928, 0.3608], ["O", 0.8567, 0.1424, 0.4495], ["O", 0.5299, 0.1238, 0.3578], ["O", 0.7732, 0.231, 0.5605], ["Al", 0.3205, 0.8024, 0.7481], ["O", 0.9122, 0.6273, 0.5441], ["O", 0.7591, 0.727, 0.6475], ["Al", 0.4259, 0.1373, 0.4114], ["O", 0.9892, 0.5559, 0.8323], ["O", 0.9532, 0.3362, 0.6215], ["O", 0.574, 0.0217, 0.2551], ["Al", 0.2734, 0.8775, 0.4833], ["O", 0.5211, 0.4879, 0.2693], ["O", 0.0079, 0.91, 0.6003], ["O", 0.4067, 0.1876, 0.2735], ["Al", 0.957, 0.0239, 0.5723], ["O", 0.4713, 0.1379, 0.6484], ["O", 0.1793, 0.1168, 0.7506], ["Ta", 0.6232, 0.6862, 0.2821], ["O", 0.3122, 0.9483, 0.4215], ["O", 0.6814, 0.5013, 0.7034], ["Ta", 0.8367, 0.3713, 0.8454], ["O", 0.9636, 0.4346, 0.7138], ["Ta", 0.6116, 0.1531, 0.5098], ["O", 0.7125, 0.3948, 0.8782], ["Al", 0.3397, 0.4489, 0.6497], ["O", 0.9509, 0.2666, 0.3453], ["O", 0.9212, 0.6813, 0.7508], ["O", 0.3663, 0.6871, 0.7806], ["O", 0.9002, 0.2689, 0.8858], ["O", 0.0097, 0.7952, 0.3679], ["O", 0.6176, 0.7885, 0.2248], ["O", 0.0865, 0.196, 0.5651], ["O", 0.2115, 0.8231, 0.7919], ["O", 0.1137, 0.2269, 0.8242], ["O", 0.6243, 0.5468, 0.523], ["O", 0.1262, 0.2225, 0.3896], ["Al", 0.5955, 0.6494, 0.6189], ["O", 0.1361, 0.8809, 0.5169], ["Ta", 0.5469, 0.3335, 0.6734], ["Ta", 0.0803, 0.8022, 0.5784], ["O", 0.383, 0.6186, 0.8897], ["O", 0.8171, 0.0248, 0.6083], ["Ta", 0.9974, 0.064, 0.7717], ["O", 0.6131, 0.7682, 0.4574], ["O", 0.6997, 0.7821, 0.895], ["O", 0.8596, 0.5398, 0.2316], ["O", 0.2164, 0.4701, 0.6164], ["O", 0.2055, 0.6985, 0.6998], ["O", 0.0446, 0.4463, 0.5338], ["O", 0.8161, 0.773, 0.2835], ["O", 0.5094, 0.7314, 0.3188], ["O", 0.3605, 0.3197, 0.6818], ["Ta", 0.3064, 0.3367, 0.4214], ["Al", 0.281, 0.8025, 0.379], ["Al", 0.8443, 0.2605, 0.7318], ["O", 0.2438, 0.4741, 0.7061], ["O", 0.4962, 0.251, 0.7363], ["Ta", 0.9811, 0.2965, 0.4142], ["Ta", 0.8819, 0.444, 0.5724], ["O", 0.8321, 0.6195, 0.4362], ["O", 0.4696, 0.9312, 0.7221], ["Al", 0.0894, 0.3481, 0.5758], ["Al", 0.5915, 0.3993, 0.5625], ["Al", 0.0551, 0.1952, 0.3276], ["O", 0.6503, 0.9986, 0.5068], ["Ta", 0.0404, 0.217, 0.8851], ["O", 0.389, 0.4217, 0.7777], ["O", 0.9224, 0.4244, 0.4254], ["Al", 0.5189, 0.6303, 0.5069], ["O", 0.5818, 0.1943, 0.4479], ["Al", 0.343, 0.262, 0.7468], ["O", 0.4088, 0.7593, 0.3989], ["H", 0.5874, 0.9431, 0.2461], ["H", 0.8461, 0.5173, 0.2674], ["H", 0.695, 0.8251, 0.2013], ["H", 0.9278, 0.6385, 0.2317], ["H", 0.4845, 0.6651, 0.8947], ["H", 0.8819, 0.6452, 0.8991], ["H", 0.3705, 0.6452, 0.8565], ["H", 0.2724, 0.4646, 0.9055]]}, "structure_after_r2scan": {"lattice_angstrom": [[10.97, 0.0, 0.0], [-5.485, 9.5, 0.0], [0.0, 0.0, 26.8]], "sites_fractional": [["W", 0.1676, 0.6958, 0.0682], ["S", 0.8334, 0.3634, 0.0097], ["S", 0.8343, 0.3625, 0.127], ["W", 0.3345, 0.0293, 0.0683], ["S", 0.0005, 0.6956, 0.0097], ["S", 0.0013, 0.6961, 0.1269], ["W", 0.1686, 0.196, 0.0679], ["S", 0.833, 0.8597, 0.0101], ["S", 0.8339, 0.8628, 0.1265], ["W", 0.3335, 0.5284, 0.0679], ["S", 0.0014, 0.1973, 0.0094], ["S", 0.0007, 0.1959, 0.1259], ["W", 0.5009, 0.8622, 0.0678], ["S", 0.1675, 0.5299, 0.0093], ["S", 0.1672, 0.5289, 0.1267], ["W", 0.5019, 0.3625, 0.069], ["S", 0.168, 0.0288, 0.0095], ["S", 0.1679, 0.0297, 0.1268], ["W", 0.6663, 0.6945, 0.0683], ["S", 0.3375, 0.3628, 0.0104], ["S", 0.3338, 0.3622, 0.1271], ["W", 0.8337, 0.0287, 0.0675], ["S", 0.5005, 0.6949, 0.0094], ["S", 0.4985, 0.6943, 0.1262], ["W", 0.668, 0.1957, 0.0682], ["S", 0.334, 0.8626, 0.0096], ["S", 0.3348, 0.8624, 0.1267], ["W", 0.8338, 0.5293, 0.0687], ["S", 0.5014, 0.1963, 0.0099], ["S", 0.5015, 0.195, 0.1272], ["W", 0.0014, 0.8626, 0.0683], ["S", 0.6673, 0.5286, 0.0098], ["S", 0.6675, 0.5295, 0.1274], ["W", 0.0007, 0.3637, 0.0679], ["S", 0.6672, 0.0292, 0.0091], ["S", 0.668, 0.0284, 0.1264], ["O", 0.3485, 0.553, 0.5259], ["O", 0.5762, 0.0038, 0.608], ["O", 0.0175, 0.9081, 0.8207], ["O", 0.2633, 0.8886, 0.6043], ["O", 0.175, 0.4093, 0.4494], ["O", 0.8357, 0.9312, 0.5245], ["Ta", 0.3825, 0.3323, 0.3043], ["Ta", 0.1122, 0.5233, 0.6705], ["Al", 0.2076, 0.5457, 0.4954], ["Ta", 0.4296, 0.5852, 0.7445], ["Ta", 0.4576, 0.0524, 0.2956], ["O", 0.5075, 0.448, 0.6115], ["O", 0.7248, 0.1734, 0.682], ["Al", 0.6811, 0.9229, 0.5625], ["O", 0.2039, 0.287, 0.2877], ["O", 0.9501, 0.019, 0.913], ["Ta", 0.9437, 0.5873, 0.3853], ["O", 0.9907, 0.0227, 0.3185], ["O", 0.7834, 0.2744, 0.7898], ["O", 0.7355, 0.3914, 0.516], ["O", 0.4231, 0.9874, 0.521], ["Ta", 0.5142, 0.6692, 0.3926], ["O", 0.3135, 0.884, 0.3165], ["Al", 0.4244, 0.0363, 0.5873], ["Ta", 0.7845, 0.7065, 0.713], ["Ta", 0.8349, 0.8615, 0.8697], ["O", 0.4804, 0.6163, 0.669], ["Ta", 0.893, 0.8564, 0.3548], ["Al", 0.7854, 0.1605, 0.6203], ["O", 0.3886, 0.4717, 0.3605], ["O", 0.1341, 0.6415, 0.3725], ["O", 0.5859, 0.7387, 0.5677], ["O", 0.4612, 0.5194, 0.4463], ["Ta", 0.0244, 0.7401, 0.8084], ["O", 0.9386, 0.1655, 0.7359], ["O", 0.3486, 0.2137, 0.4551], ["Al", 0.7844, 0.5664, 0.4941], ["O", 0.2138, 0.7008, 0.4833], ["O", 0.5052, 0.2106, 0.5552], ["Al", 0.5454, 0.038, 0.6739], ["O", 0.2076, 0.3482, 0.9152], ["O", 0.835, 0.5075, 0.3332], ["O", 0.0363, 0.5989, 0.6158], ["O", 0.9113, 0.9015, 0.7239], ["O", 0.8146, 0.9545, 0.8151], ["O", 0.8569, 0.9281, 0.412], ["O", 0.7178, 0.4046, 0.6129], ["O", 0.3884, 0.2507, 0.3684], ["Al", 0.7749, 0.9531, 0.4651], ["O", 0.8674, 0.6944, 0.8651], ["O", 0.6354, 0.6934, 0.7506], ["O", 0.6866, 0.694, 0.3607], ["O", 0.8616, 0.145, 0.452], ["O", 0.5301, 0.1224, 0.3558], ["O", 0.7749, 0.2281, 0.5599], ["Al", 0.3194, 0.8003, 0.7487], ["O", 0.9175, 0.6239, 0.5424], ["O", 0.7612, 0.7204, 0.645], ["Al", 0.4301, 0.1377, 0.4098], ["O", 0.0006, 0.5615, 0.834], ["O", 0.9522, 0.3322, 0.6212], ["O", 0.5811, 0.0285, 0.2539], ["Al", 0.2756, 0.8774, 0.4821], ["O", 0.518, 0.4909, 0.2696], ["O", 0.0094, 0.904, 0.5998], ["O", 0.4026, 0.1851, 0.2733], ["Al", 0.9577, 0.0185, 0.5728], ["O", 0.4709, 0.1361, 0.6472], ["O", 0.1823, 0.1287, 0.7581], ["Ta", 0.6318, 0.6896, 0.2823], ["O", 0.3161, 0.9467, 0.42], ["O", 0.6865, 0.4985, 0.7024], ["Ta", 0.8502, 0.3797, 0.8481], ["O", 0.9662, 0.4292, 0.7136], ["Ta", 0.6147, 0.1512, 0.5086], ["O", 0.7235, 0.4134, 0.8743], ["Al", 0.3386, 0.4455, 0.6514], ["O", 0.9495, 0.2624, 0.3468], ["O", 0.9233, 0.6766, 0.7503], ["O", 0.3706, 0.6875, 0.7802], ["O", 0.9072, 0.2852, 0.8959], ["O", 0.0164, 0.7965, 0.3701], ["O", 0.63, 0.8023, 0.2272], ["O", 0.0881, 0.1904, 0.5662], ["O", 0.2113, 0.823, 0.7911], ["O", 0.0555, 0.2003, 0.8297], ["O", 0.6287, 0.5458, 0.5238], ["O", 0.1303, 0.2261, 0.3901], ["Al", 0.5962, 0.6439, 0.6179], ["O", 0.1393, 0.8855, 0.5151], ["Ta", 0.5494, 0.3323, 0.6727], ["Ta", 0.0841, 0.8003, 0.5758], ["O", 0.3801, 0.5972, 0.8905], ["O", 0.8182, 0.0224, 0.6083], ["Ta", 0.9896, 0.0533, 0.7712], ["O", 0.6165, 0.7677, 0.4574], ["O", 0.6635, 0.7654, 0.8941], ["O", 0.7924, 0.5445, 0.2348], ["O", 0.215, 0.4632, 0.617], ["O", 0.2064, 0.6957, 0.6997], ["O", 0.0467, 0.4403, 0.5338], ["O", 0.8255, 0.7806, 0.2851], ["O", 0.5169, 0.7338, 0.3193], ["O", 0.3629, 0.3188, 0.6833], ["Ta", 0.3122, 0.3384, 0.4215], ["Al", 0.2854, 0.8025, 0.3766], ["Al", 0.8467, 0.2562, 0.7325], ["O", 0.2478, 0.474, 0.7068], ["O", 0.4983, 0.2489, 0.7357], ["Ta", 0.9859, 0.2968, 0.4153], ["Ta", 0.8851, 0.4411, 0.5718], ["O", 0.8333, 0.6177, 0.4356], ["O", 0.4678, 0.928, 0.7213], ["Al", 0.0878, 0.3411, 0.5765], ["Al", 0.5951, 0.396, 0.5622], ["Al", 0.0584, 0.197, 0.3283], ["O", 0.6513, 0.9947, 0.5065], ["Ta", 0.0313, 0.2132, 0.8953], ["O", 0.3981, 0.4269, 0.7786], ["O", 0.928, 0.4264, 0.4262], ["Al", 0.5228, 0.6296, 0.5063], ["O", 0.5865, 0.1923, 0.4464], ["Al", 0.3485, 0.2643, 0.7488], ["O", 0.4084, 0.7553, 0.3991], ["H", 0.5941, 0.9493, 0.245], ["H", 0.8047, 0.5165, 0.2685], ["H", 0.7126, 0.8461, 0.206], ["H", 0.8732, 0.6378, 0.2323], ["H", 0.4839, 0.6519, 0.8944], ["H", 0.8024, 0.5958, 0.8758], ["H", 0.3609, 0.6245, 0.8585], ["H", 0.2859, 0.4482, 0.9048]]}, "definitions": "The barrier for holes is the channel's valence edge less the insulator's, and that for electrons is the insulator's conduction edge less the channel's. By our own rule, the glass's valence edge passes over one filled level for every 20 anions, which in oxides usually puts it 0.2 to 0.7 eV under the highest, and with nitrogen can put it further. Its conduction edge passes over up to as many empty levels that are spread over fewer than ten atoms.", "run_times": ["r²SCAN and HSE06 on the channel in our DFT code, 2 runs (3 to 12 atoms): 22 to 28 s each on 16 vCPUs (AMD EPYC, Intel Xeon).", "melt, quench and vibrations of the glass with PET-MAD, 6 runs (108 atoms): 1,697 to 1,790 s each on 4 vCPUs (AMD EPYC).", "r²SCAN relaxation of the glass in our DFT code, 6 runs (108 atoms): 125 to 575 s each on 16 vCPUs (AMD EPYC).", "levels of the glass in our DFT code, once with HSE06 and twice with dielectric-dependent PBE0, 6 runs (108 atoms): 189 to 618 s each on 16 vCPUs (AMD EPYC, Intel Xeon).", "melt and quench of the film with PET-MAD, 16 runs (132 atoms): 754 to 1,590 s each on 4 vCPUs (Intel Xeon).", "relaxation of the sheet on the film with PET-MAD and D3, 16 runs (168 atoms): 321 to 772 s each on 4 vCPUs (AMD EPYC).", "r²SCAN+rVV10 relaxation of the stack in our DFT code, 16 runs (168 atoms): 78 to 304 s each on 16 vCPUs (AMD EPYC, Intel Xeon)."]}